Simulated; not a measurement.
{"formula": "Sr5P3", "space_group": "C2/m", "property": "electric field gradients and quadrupole couplings", "method": {"name": "r²SCAN+rVV10", "program": "dft", "known_error": "In our tests on 74 crystals, none a known magnet or with a U, 83 quadrupole couplings lay typically 10% from the measured ones, but small ones can be far off, and in four salts with nearly degenerate d orbitals Fe's Mössbauer splittings were mostly 1.6 to 3 times too large."}, "notes": ["The gradients are for atoms at rest. Vzz is the tensor's principal value of largest size. A coupling is the size of eQVzz/h, for the isotope's tabulated quadrupole moment Q (Stone, IAEA, INDC(NDS)-0833, 2021). A site's number counts its element's sites in the structure's order.", "The gradients are those of the magnetic state, whose order, uneven filling of the orbitals or slight distortion can give a site a gradient or an asymmetry that the structure's symmetry forbids. Where it makes a site's atoms differ, the largest is given. An NQR line leaves out the hyperfine field of that order, which would split it."], "caution": "Some of these results are doubtful; see the notes after them.", "values": {"sites": {"Sr1": {"Vzz_1e21_V_per_m2": 3.56, "asymmetry": 0.54, "Vzz_axis": "along b", "isotope": "87Sr", "quadrupole_coupling_size_MHz": 26.3, "highest_NQR_line_MHz": 4.27}, "Sr2": {"Vzz_1e21_V_per_m2": 3.13, "asymmetry": 0.51, "Vzz_axis": "at 44° to its shortest bond (to P)", "isotope": "87Sr", "quadrupole_coupling_size_MHz": 23.1, "highest_NQR_line_MHz": 3.76}, "Sr3": {"Vzz_1e21_V_per_m2": 4.59, "asymmetry": 0.61, "Vzz_axis": "at 73° to its shortest bond (to P)", "isotope": "87Sr", "quadrupole_coupling_size_MHz": 33.8, "highest_NQR_line_MHz": 5.46}, "P1": {"Vzz_1e21_V_per_m2": -2.89, "asymmetry": 0.07}, "P2": {"Vzz_1e21_V_per_m2": 1.83, "asymmetry": 0.59}, "P3": {"Vzz_1e21_V_per_m2": -2.9, "asymmetry": 0.62}}}, "structure": {"cell": {"a": 7.414, "b": 16.274, "c": 8.369, "beta": 104.78}, "sites": [["Sr", "4i", 0.2246, 0, 0.4789], ["Sr", "8j", 0.1929, 0.3083, 0.7109], ["Sr", "8j", 0.241, 0.1088, 0.8893], ["P", "4g", 0, 0.2453, 0], ["P", "4h", 0, 0.161, 0.5], ["P", "4i", 0.4408, 0, 0.2203]], "relaxed_in": "r²SCAN+rVV10", "starting_structure": "a calculated one from the Alexandria database"}, "ground_state": {"method": "r²SCAN+rVV10", "program": "dft", "energy_above_hull_meV_per_atom": 94, "magnetic_order": "ferromagnetic", "kind_of_order_is_decided_in_this_method": false}, "notes_on_the_results": {"notes": ["At P1, P2 and P3, a coarser mesh of k-points may change the gradient by up to a quarter, or by 0.04 × 10²¹ V/m² where it is small.", "The remaining notes are on the crystal's structure and ground state.", "The crystal lies 94 meV per atom above another structure of this formula, one built by analogy with a form of Sr₅As₃, in space group P6_3/mcm.", "The magnetic order is undecided, since a rougher run with opposed spins, which are slight within the atomic spheres, ended near or below parallel spins and wasn't followed up. DFT often gives a metal weak moments that the real one lacks, so this one's may not be real."]}, "run_times": {"this_property": ["r²SCAN+rVV10 single point with electric field gradients, 2 runs (16 atoms, spin-polarised): 2.8 min (200 k-points) and 3.5 min (432 k-points) on 16 vCPUs (Intel Xeon)."]}}